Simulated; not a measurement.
{"series": "Guests in MoP, on the Mo site", "what_changes": "the guest", "about": "These values are gathered from the members' own records, and the series may have further members that aren't given here. A pair of members is compared in the methods that have both. The methods disagree on it if two put it in opposite orders, each by more than any stated margin, and it's otherwise too close to tell if one is within that margin. Signs are counted likewise. A percentage is null where the mean size is within the margin. Agreement between methods doesn't show that they're right.", "quantities": [{"quantity": "the solution energy from the guest's element, with the replaced atom going to its own pure element, in eV", "methods_and_checks": ["Calculated in the DFT code at 0 K, at r²SCAN's structures, which began from a learned potential's search. The other methods are single points. These solution energies haven't been checked against measurements."], "members": [{"member": "Li", "r²SCAN": 1.08, "PBEsol": 1.24, "RPBE": 1.03, "optB86b-vdW": 1.06}, {"member": "Be", "r²SCAN": 2.76, "PBEsol": 2.78, "RPBE": 2.55, "optB86b-vdW": 2.63}, {"member": "Na", "r²SCAN": 2.46, "PBEsol": 2.83, "RPBE": 2.63, "optB86b-vdW": 2.51}, {"member": "Mg", "r²SCAN": 1.54, "PBEsol": 1.77, "RPBE": 1.56, "optB86b-vdW": 1.55}, {"member": "Al", "r²SCAN": 2.33, "PBEsol": 2.37, "RPBE": 2.21, "optB86b-vdW": 2.25}, {"member": "Si", "r²SCAN": 4.17, "PBEsol": 3.76, "RPBE": 3.7, "optB86b-vdW": 3.77}, {"member": "K", "r²SCAN": 5.31, "PBEsol": 5.41, "RPBE": 5.46, "optB86b-vdW": 5.0}, {"member": "Ca", "r²SCAN": 1.53, "PBEsol": 1.68, "RPBE": 1.69, "optB86b-vdW": 1.35}, {"member": "Sc", "r²SCAN": -0.67, "PBEsol": -0.53, "RPBE": -0.52, "optB86b-vdW": -0.7}, {"member": "Ti", "r²SCAN": -0.95, "PBEsol": -0.92, "RPBE": -0.87, "optB86b-vdW": -0.98}, {"member": "V", "r²SCAN": -0.34, "PBEsol": -0.33, "RPBE": -0.33, "optB86b-vdW": -0.35}, {"member": "Cr", "r²SCAN": 0.88, "PBEsol": 0.55, "RPBE": 0.56, "optB86b-vdW": 0.54}, {"member": "Mn", "r²SCAN": 0.9, "PBEsol": 0.96, "RPBE": 0.83, "optB86b-vdW": 0.89}, {"member": "Fe", "r²SCAN": 1.41, "PBEsol": 1.17, "RPBE": 1.13, "optB86b-vdW": 1.15}, {"member": "Co", "r²SCAN": 1.65, "PBEsol": 1.53, "RPBE": 1.44, "optB86b-vdW": 1.5}, {"member": "Ni", "r²SCAN": 1.67, "PBEsol": 1.58, "RPBE": 1.47, "optB86b-vdW": 1.52}, {"member": "Cu", "r²SCAN": 2.44, "PBEsol": 2.46, "RPBE": 2.28, "optB86b-vdW": 2.36}, {"member": "Zn", "r²SCAN": 2.84, "PBEsol": 2.93, "RPBE": 2.73, "optB86b-vdW": 2.8}, {"member": "Ga", "r²SCAN": 3.6, "PBEsol": 3.53, "RPBE": 3.38, "optB86b-vdW": 3.45}, {"member": "Ge", "r²SCAN": 4.37, "PBEsol": 3.97, "RPBE": 3.84, "optB86b-vdW": 3.86}, {"member": "Y", "r²SCAN": 0.45, "PBEsol": 0.59, "RPBE": 0.52, "optB86b-vdW": 0.35}, {"member": "Zr", "r²SCAN": -0.74, "PBEsol": -0.66, "RPBE": -0.68, "optB86b-vdW": -0.77}, {"member": "Nb", "r²SCAN": -0.62, "PBEsol": -0.56, "RPBE": -0.58, "optB86b-vdW": -0.59}, {"member": "Ru", "r²SCAN": 0.84, "PBEsol": 0.94, "RPBE": 0.84, "optB86b-vdW": 0.92}, {"member": "Rh", "r²SCAN": 1.12, "PBEsol": 1.19, "RPBE": 1.07, "optB86b-vdW": 1.15}, {"member": "Pd", "r²SCAN": 1.77, "PBEsol": 1.73, "RPBE": 1.65, "optB86b-vdW": 1.69}, {"member": "Ag", "r²SCAN": 3.33, "PBEsol": 3.31, "RPBE": 3.2, "optB86b-vdW": 3.21}, {"member": "Cd", "r²SCAN": 3.7, "PBEsol": 3.82, "RPBE": 3.69, "optB86b-vdW": 3.67}, {"member": "In", "r²SCAN": 4.11, "PBEsol": 4.28, "RPBE": 4.16, "optB86b-vdW": 4.17}, {"member": "Sn", "r²SCAN": 4.99, "PBEsol": 4.97, "RPBE": 4.78, "optB86b-vdW": 4.86}, {"member": "Sb", "r²SCAN": 5.58, "PBEsol": 5.29, "RPBE": 5.1, "optB86b-vdW": 5.18}, {"member": "La", "r²SCAN": 2.77, "PBEsol": 2.86, "RPBE": 2.59, "optB86b-vdW": 2.55}, {"member": "Hf", "r²SCAN": -0.65, "PBEsol": -0.54, "RPBE": -0.53, "optB86b-vdW": -0.64}, {"member": "Ta", "r²SCAN": -0.36, "PBEsol": -0.3, "RPBE": -0.31, "optB86b-vdW": -0.33}, {"member": "W", "r²SCAN": 0.53, "PBEsol": 0.5, "RPBE": 0.51, "optB86b-vdW": 0.5}, {"member": "Re", "r²SCAN": 0.82, "PBEsol": 0.88, "RPBE": 0.86, "optB86b-vdW": 0.88}, {"member": "Os", "r²SCAN": 1.48, "PBEsol": 1.58, "RPBE": 1.49, "optB86b-vdW": 1.55}, {"member": "Ir", "r²SCAN": 1.68, "PBEsol": 1.79, "RPBE": 1.65, "optB86b-vdW": 1.75}, {"member": "Pt", "r²SCAN": 2.14, "PBEsol": 2.15, "RPBE": 2.01, "optB86b-vdW": 2.1}, {"member": "Au", "r²SCAN": 3.67, "PBEsol": 3.59, "RPBE": 3.46, "optB86b-vdW": 3.51}, {"member": "Bi", "r²SCAN": 6.19, "PBEsol": 5.98, "RPBE": 5.76, "optB86b-vdW": 5.79}], "agreement": {"margin": 0.05, "PBEsol against r²SCAN": {"on_each_member's_sign": {"agree": 41, "disagree": 0}, "on_each_pair's_order": {"agree": 781, "disagree": 12, "too_close_to_tell": 27}, "mean_difference": 0.00854, "mean_absolute_difference_as_percent_of_the_mean_size": 5.6, "mean_absolute_difference_in_changes_between_members_as_percent_of_their_mean_size": 8.2}, "RPBE against r²SCAN": {"on_each_member's_sign": {"agree": 41, "disagree": 0}, "on_each_pair's_order": {"agree": 783, "disagree": 9, "too_close_to_tell": 28}, "mean_difference": -0.092, "mean_absolute_difference_as_percent_of_the_mean_size": 6.8, "mean_absolute_difference_in_changes_between_members_as_percent_of_their_mean_size": 9.5}, "optB86b-vdW against r²SCAN": {"on_each_member's_sign": {"agree": 41, "disagree": 0}, "on_each_pair's_order": {"agree": 790, "disagree": 4, "too_close_to_tell": 26}, "mean_difference": -0.1, "mean_absolute_difference_as_percent_of_the_mean_size": 5.7, "mean_absolute_difference_in_changes_between_members_as_percent_of_their_mean_size": 7.6}}}, {"quantity": "the migration barrier of the guest and a vacancy as a pair, along the easiest direction, in eV", "methods_and_checks": ["Calculated in the DFT code at 0 K, at r²SCAN's structures, which began from a learned potential's search. The other methods are single points. In compounds, activation energies were on average 51% off the measured ones, and 9 of 10 were too high. That misses our mark for the values."], "members": [{"member": "Li", "note": "Its own record lists a doubt.", "r²SCAN": 3.85, "PBEsol": 4.06, "RPBE": 3.73, "optB86b-vdW": 3.89}, {"member": "Be", "note": "A host atom's hop limits the path, and atoms can take wrong sites well under its top. Cycles with two host atoms on wrong sites weren't tried, so the barrier is an upper bound. Its own record lists a doubt.", "r²SCAN": 3.93, "PBEsol": 3.97, "RPBE": 3.71, "optB86b-vdW": 3.87}, {"member": "Na", "note": "Its own record lists a doubt.", "r²SCAN": 3.92, "PBEsol": 4.04, "RPBE": 3.73, "optB86b-vdW": 3.88}, {"member": "Mg", "note": "Its own record lists a doubt.", "r²SCAN": 3.92, "PBEsol": 4.08, "RPBE": 3.77, "optB86b-vdW": 3.92}, {"member": "Al", "note": "Its own record lists a doubt.", "r²SCAN": 3.88, "PBEsol": 4.03, "RPBE": 3.71, "optB86b-vdW": 3.86}, {"member": "Si", "note": "Its own record lists a doubt.", "r²SCAN": 3.54, "PBEsol": 3.67, "RPBE": 3.36, "optB86b-vdW": 3.55}, {"member": "K", "note": "A host atom's hop limits the path, and atoms can take wrong sites well under its top. Cycles with two host atoms on wrong sites weren't tried, so the barrier is an upper bound. Its own record lists a doubt.", "r²SCAN": 3.97, "PBEsol": 4.05, "RPBE": 3.72, "optB86b-vdW": 3.88}, {"member": "Ca", "note": "Its own record lists a doubt.", "r²SCAN": 4.01, "PBEsol": 4.11, "RPBE": 3.78, "optB86b-vdW": 3.94}, {"member": "Sc", "note": "Its own record lists a doubt.", "r²SCAN": 3.98, "PBEsol": 4.13, "RPBE": 3.81, "optB86b-vdW": 3.95}, {"member": "Ti", "note": "Its own record lists a doubt.", "r²SCAN": 3.98, "PBEsol": 4.16, "RPBE": 3.83, "optB86b-vdW": 3.98}, {"member": "V", "r²SCAN": 3.99, "PBEsol": 4.12, "RPBE": 3.81, "optB86b-vdW": 3.95}, {"member": "Cr", "r²SCAN": 3.89, "PBEsol": 4.1, "RPBE": 3.78, "optB86b-vdW": 3.93}, {"member": "Mn", "r²SCAN": 3.81, "PBEsol": 3.87, "RPBE": 3.61, "optB86b-vdW": 3.72}, {"member": "Fe", "r²SCAN": 3.82, "PBEsol": 3.9, "RPBE": 3.65, "optB86b-vdW": 3.77}, {"member": "Co", "r²SCAN": 3.79, "PBEsol": 3.9, "RPBE": 3.61, "optB86b-vdW": 3.73}, {"member": "Ni", "r²SCAN": 3.77, "PBEsol": 3.83, "RPBE": 3.56, "optB86b-vdW": 3.68}, {"member": "Cu", "note": "Its own record lists a doubt.", "r²SCAN": 3.84, "PBEsol": 3.91, "RPBE": 3.72, "optB86b-vdW": 3.75}, {"member": "Zn", "note": "Its own record lists a doubt.", "r²SCAN": 3.82, "PBEsol": 3.92, "RPBE": 3.66, "optB86b-vdW": 3.72}, {"member": "Ga", "note": "Its own record lists a doubt.", "r²SCAN": 3.82, "PBEsol": 3.72, "RPBE": 3.53, "optB86b-vdW": 3.64}, {"member": "Ge", "note": "Its own record lists a doubt.", "r²SCAN": 3.73, "PBEsol": 3.85, "RPBE": 3.69, "optB86b-vdW": 3.81}, {"member": "Y", "note": "Its own record lists a doubt.", "r²SCAN": 4.05, "PBEsol": 4.13, "RPBE": 3.82, "optB86b-vdW": 3.96}, {"member": "Zr", "note": "Its own record lists a doubt.", "r²SCAN": 4.03, "PBEsol": 4.16, "RPBE": 3.85, "optB86b-vdW": 3.99}, {"member": "Nb", "note": "Its own record lists a doubt.", "r²SCAN": 4.05, "PBEsol": 4.2, "RPBE": 3.89, "optB86b-vdW": 4.03}, {"member": "Mo (the host's own)", "note": "Its own record lists a doubt.", "r²SCAN": 3.98, "PBEsol": 4.15, "RPBE": 3.83, "optB86b-vdW": 3.98}, {"member": "Ru", "r²SCAN": 3.95, "PBEsol": 4.09, "RPBE": 3.76, "optB86b-vdW": 3.9}, {"member": "Rh", "r²SCAN": 3.83, "PBEsol": 3.97, "RPBE": 3.67, "optB86b-vdW": 3.81}, {"member": "Pd", "note": "A host atom's hop limits the path, and atoms can take wrong sites well under its top. Cycles with two host atoms on wrong sites weren't tried, so the barrier is an upper bound. Its own record lists a doubt.", "r²SCAN": 3.88, "PBEsol": 4.06, "RPBE": 3.74, "optB86b-vdW": 3.89}, {"member": "Ag", "note": "Its own record lists a doubt.", "r²SCAN": 3.89, "PBEsol": 4.08, "RPBE": 3.75, "optB86b-vdW": 3.92}, {"member": "Cd", "note": "Its own record lists a doubt.", "r²SCAN": 3.9, "PBEsol": 4.1, "RPBE": 3.76, "optB86b-vdW": 3.93}, {"member": "In", "note": "Its own record lists a doubt.", "r²SCAN": 3.92, "PBEsol": 4.11, "RPBE": 3.78, "optB86b-vdW": 3.94}, {"member": "Sn", "note": "A host atom's hop limits the path, and atoms can take wrong sites well under its top. Cycles with two host atoms on wrong sites weren't tried, so the barrier is an upper bound. Its own record lists a doubt.", "r²SCAN": 3.77, "PBEsol": 3.86, "RPBE": 3.61, "optB86b-vdW": 3.72}, {"member": "Sb", "note": "A host atom's hop limits the path, and atoms can take wrong sites well under its top. Cycles with two host atoms on wrong sites weren't tried, so the barrier is an upper bound. Its own record lists a doubt.", "r²SCAN": 3.79, "PBEsol": 3.84, "RPBE": 3.67, "optB86b-vdW": 3.91}, {"member": "La", "note": "A host atom's hop limits the path, and atoms can take wrong sites well under its top. Cycles with two host atoms on wrong sites weren't tried, so the barrier is an upper bound. Its own record lists a doubt.", "r²SCAN": 4.04, "PBEsol": 4.14, "RPBE": 3.82, "optB86b-vdW": 3.97}, {"member": "Hf", "note": "Its own record lists a doubt.", "r²SCAN": 4.02, "PBEsol": 4.15, "RPBE": 3.85, "optB86b-vdW": 3.98}, {"member": "Ta", "r²SCAN": 4.17, "PBEsol": 4.25, "RPBE": 3.97, "optB86b-vdW": 4.09}, {"member": "W", "note": "Its own record lists a doubt.", "r²SCAN": 4.45, "PBEsol": 4.5, "RPBE": 4.21, "optB86b-vdW": 4.33}, {"member": "Re", "r²SCAN": 4.08, "PBEsol": 4.11, "RPBE": 3.82, "optB86b-vdW": 3.94}, {"member": "Os", "r²SCAN": 3.98, "PBEsol": 4.09, "RPBE": 3.79, "optB86b-vdW": 3.93}, {"member": "Ir", "r²SCAN": 3.95, "PBEsol": 4.05, "RPBE": 3.74, "optB86b-vdW": 3.87}, {"member": "Pt", "note": "A host atom's hop limits the path, and atoms can take wrong sites well under its top. Cycles with two host atoms on wrong sites weren't tried, so the barrier is an upper bound. Its own record lists a doubt.", "r²SCAN": 3.73, "PBEsol": 3.91, "RPBE": 3.61, "optB86b-vdW": 3.75}, {"member": "Au", "note": "Its own record lists a doubt.", "r²SCAN": 3.86, "PBEsol": 4.06, "RPBE": 3.74, "optB86b-vdW": 3.9}, {"member": "Bi", "note": "A host atom's hop limits the path, and atoms can take wrong sites well under its top. Cycles with two host atoms on wrong sites weren't tried, so the barrier is an upper bound. Its own record lists a doubt.", "r²SCAN": 3.94, "PBEsol": 4.12, "RPBE": 3.8, "optB86b-vdW": 3.95}], "agreement": {"margin": 0.05, "PBEsol against r²SCAN": {"on_each_member's_sign": {"agree": 42, "disagree": 0}, "on_each_pair's_order": {"agree": 530, "disagree": 5, "too_close_to_tell": 326}, "mean_difference": 0.12, "mean_absolute_difference_as_percent_of_the_mean_size": 3.2, "mean_absolute_difference_in_changes_between_members_as_percent_of_their_mean_size": 44.6}, "RPBE against r²SCAN": {"on_each_member's_sign": {"agree": 42, "disagree": 0}, "on_each_pair's_order": {"agree": 529, "disagree": 5, "too_close_to_tell": 327}, "mean_difference": -0.173, "mean_absolute_difference_as_percent_of_the_mean_size": 4.4, "mean_absolute_difference_in_changes_between_members_as_percent_of_their_mean_size": 35.1}, "optB86b-vdW against r²SCAN": {"on_each_member's_sign": {"agree": 42, "disagree": 0}, "on_each_pair's_order": {"agree": 505, "disagree": 7, "too_close_to_tell": 349}, "mean_difference": -0.0336, "mean_absolute_difference_as_percent_of_the_mean_size": 1.4, "mean_absolute_difference_in_changes_between_members_as_percent_of_their_mean_size": 44.9}}}, {"quantity": "the activation energy at a fixed concentration of vacancies, in eV", "methods_and_checks": ["Calculated in the DFT code at 0 K, at r²SCAN's structures, which began from a learned potential's search. The other methods are single points. In compounds, activation energies were on average 51% off the measured ones, and 9 of 10 were too high. That misses our mark for the values."], "members": [{"member": "Li", "note": "Its own record lists a doubt.", "r²SCAN": 3.72, "PBEsol": 3.96, "RPBE": 3.6, "optB86b-vdW": 3.78}, {"member": "Be", "note": "A host atom's hop limits the path, and atoms can take wrong sites well under its top. Cycles with two host atoms on wrong sites weren't tried, so the barrier is an upper bound. Its own record lists a doubt.", "r²SCAN": 3.66, "PBEsol": 3.74, "RPBE": 3.44, "optB86b-vdW": 3.58}, {"member": "Na", "note": "Its own record lists a doubt.", "r²SCAN": 3.71, "PBEsol": 3.86, "RPBE": 3.5, "optB86b-vdW": 3.68}, {"member": "Mg", "note": "Its own record lists a doubt.", "r²SCAN": 3.72, "PBEsol": 3.9, "RPBE": 3.57, "optB86b-vdW": 3.73}, {"member": "Al", "note": "Its own record lists a doubt.", "r²SCAN": 3.65, "PBEsol": 3.81, "RPBE": 3.48, "optB86b-vdW": 3.63}, {"member": "Si", "note": "Its own record lists a doubt.", "r²SCAN": 2.84, "PBEsol": 3.21, "RPBE": 2.83, "optB86b-vdW": 3.0}, {"member": "K", "note": "A host atom's hop limits the path, and atoms can take wrong sites well under its top. Cycles with two host atoms on wrong sites weren't tried, so the barrier is an upper bound. Its own record lists a doubt.", "r²SCAN": 3.55, "PBEsol": 3.66, "RPBE": 3.28, "optB86b-vdW": 3.49}, {"member": "Ca", "note": "Its own record lists a doubt.", "r²SCAN": 3.71, "PBEsol": 3.86, "RPBE": 3.48, "optB86b-vdW": 3.69}, {"member": "Sc", "note": "Its own record lists a doubt.", "r²SCAN": 3.87, "PBEsol": 4.05, "RPBE": 3.7, "optB86b-vdW": 3.87}, {"member": "Ti", "note": "Its own record lists a doubt.", "r²SCAN": 3.96, "PBEsol": 4.14, "RPBE": 3.82, "optB86b-vdW": 3.96}, {"member": "V", "r²SCAN": 3.98, "PBEsol": 4.12, "RPBE": 3.81, "optB86b-vdW": 3.95}, {"member": "Cr", "r²SCAN": 3.87, "PBEsol": 4.08, "RPBE": 3.76, "optB86b-vdW": 3.91}, {"member": "Mn", "r²SCAN": 3.73, "PBEsol": 3.86, "RPBE": 3.57, "optB86b-vdW": 3.7}, {"member": "Fe", "r²SCAN": 3.75, "PBEsol": 3.85, "RPBE": 3.59, "optB86b-vdW": 3.71}, {"member": "Co", "r²SCAN": 3.66, "PBEsol": 3.8, "RPBE": 3.51, "optB86b-vdW": 3.63}, {"member": "Ni", "r²SCAN": 3.64, "PBEsol": 3.73, "RPBE": 3.43, "optB86b-vdW": 3.57}, {"member": "Cu", "note": "Its own record lists a doubt.", "r²SCAN": 3.67, "PBEsol": 3.77, "RPBE": 3.56, "optB86b-vdW": 3.6}, {"member": "Zn", "note": "Its own record lists a doubt.", "r²SCAN": 3.58, "PBEsol": 3.7, "RPBE": 3.42, "optB86b-vdW": 3.49}, {"member": "Ga", "note": "Its own record lists a doubt.", "r²SCAN": 3.31, "PBEsol": 3.39, "RPBE": 3.1, "optB86b-vdW": 3.22}, {"member": "Ge", "note": "Its own record lists a doubt.", "r²SCAN": 3.36, "PBEsol": 3.56, "RPBE": 3.39, "optB86b-vdW": 3.52}, {"member": "Y", "note": "Its own record lists a doubt.", "r²SCAN": 3.79, "PBEsol": 3.92, "RPBE": 3.58, "optB86b-vdW": 3.75}, {"member": "Zr", "note": "Its own record lists a doubt.", "r²SCAN": 3.97, "PBEsol": 4.11, "RPBE": 3.81, "optB86b-vdW": 3.94}, {"member": "Nb", "note": "Its own record lists a doubt.", "r²SCAN": 4.04, "PBEsol": 4.19, "RPBE": 3.89, "optB86b-vdW": 4.03}, {"member": "Ru", "r²SCAN": 3.76, "PBEsol": 3.9, "RPBE": 3.57, "optB86b-vdW": 3.72}, {"member": "Rh", "r²SCAN": 3.57, "PBEsol": 3.73, "RPBE": 3.43, "optB86b-vdW": 3.57}, {"member": "Pd", "note": "A host atom's hop limits the path, and atoms can take wrong sites well under its top. Cycles with two host atoms on wrong sites weren't tried, so the barrier is an upper bound. Its own record lists a doubt.", "r²SCAN": 3.65, "PBEsol": 3.87, "RPBE": 3.53, "optB86b-vdW": 3.7}, {"member": "Ag", "note": "Its own record lists a doubt.", "r²SCAN": 3.62, "PBEsol": 3.85, "RPBE": 3.49, "optB86b-vdW": 3.68}, {"member": "Cd", "note": "Its own record lists a doubt.", "r²SCAN": 3.57, "PBEsol": 3.8, "RPBE": 3.44, "optB86b-vdW": 3.63}, {"member": "In", "note": "Its own record lists a doubt.", "r²SCAN": 3.53, "PBEsol": 3.74, "RPBE": 3.39, "optB86b-vdW": 3.57}, {"member": "Sn", "note": "A host atom's hop limits the path, and atoms can take wrong sites well under its top. Cycles with two host atoms on wrong sites weren't tried, so the barrier is an upper bound. Its own record lists a doubt.", "r²SCAN": 3.26, "PBEsol": 3.38, "RPBE": 3.11, "optB86b-vdW": 3.22}, {"member": "Sb", "note": "A host atom's hop limits the path, and atoms can take wrong sites well under its top. Cycles with two host atoms on wrong sites weren't tried, so the barrier is an upper bound. Its own record lists a doubt.", "r²SCAN": 3.31, "PBEsol": 3.41, "RPBE": 3.24, "optB86b-vdW": 3.48}, {"member": "La", "note": "A host atom's hop limits the path, and atoms can take wrong sites well under its top. Cycles with two host atoms on wrong sites weren't tried, so the barrier is an upper bound. Its own record lists a doubt.", "r²SCAN": 3.48, "PBEsol": 3.65, "RPBE": 3.3, "optB86b-vdW": 3.48}, {"member": "Hf", "note": "Its own record lists a doubt.", "r²SCAN": 3.97, "PBEsol": 4.12, "RPBE": 3.81, "optB86b-vdW": 3.95}, {"member": "Ta", "r²SCAN": 4.07, "PBEsol": 4.19, "RPBE": 3.88, "optB86b-vdW": 4.02}, {"member": "W", "note": "Its own record lists a doubt.", "r²SCAN": 4.32, "PBEsol": 4.38, "RPBE": 4.09, "optB86b-vdW": 4.21}, {"member": "Re", "r²SCAN": 3.96, "PBEsol": 3.99, "RPBE": 3.71, "optB86b-vdW": 3.83}, {"member": "Os", "r²SCAN": 3.75, "PBEsol": 3.87, "RPBE": 3.57, "optB86b-vdW": 3.71}, {"member": "Ir", "r²SCAN": 3.63, "PBEsol": 3.74, "RPBE": 3.43, "optB86b-vdW": 3.57}, {"member": "Pt", "note": "A host atom's hop limits the path, and atoms can take wrong sites well under its top. Cycles with two host atoms on wrong sites weren't tried, so the barrier is an upper bound. Its own record lists a doubt.", "r²SCAN": 3.44, "PBEsol": 3.67, "RPBE": 3.35, "optB86b-vdW": 3.51}, {"member": "Au", "note": "Its own record lists a doubt.", "r²SCAN": 3.47, "PBEsol": 3.77, "RPBE": 3.39, "optB86b-vdW": 3.59}, {"member": "Bi", "note": "A host atom's hop limits the path, and atoms can take wrong sites well under its top. Cycles with two host atoms on wrong sites weren't tried, so the barrier is an upper bound. Its own record lists a doubt.", "r²SCAN": 3.42, "PBEsol": 3.64, "RPBE": 3.32, "optB86b-vdW": 3.48}], "agreement": {"margin": 0.05, "PBEsol against r²SCAN": {"on_each_member's_sign": {"agree": 41, "disagree": 0}, "on_each_pair's_order": {"agree": 652, "disagree": 7, "too_close_to_tell": 161}, "mean_difference": 0.157, "mean_absolute_difference_as_percent_of_the_mean_size": 4.3, "mean_absolute_difference_in_changes_between_members_as_percent_of_their_mean_size": 24.8}, "RPBE against r²SCAN": {"on_each_member's_sign": {"agree": 41, "disagree": 0}, "on_each_pair's_order": {"agree": 649, "disagree": 5, "too_close_to_tell": 166}, "mean_difference": -0.155, "mean_absolute_difference_as_percent_of_the_mean_size": 4.3, "mean_absolute_difference_in_changes_between_members_as_percent_of_their_mean_size": 22.5}, "optB86b-vdW against r²SCAN": {"on_each_member's_sign": {"agree": 41, "disagree": 0}, "on_each_pair's_order": {"agree": 643, "disagree": 5, "too_close_to_tell": 172}, "mean_difference": -0.00415, "mean_absolute_difference_as_percent_of_the_mean_size": 1.5, "mean_absolute_difference_in_changes_between_members_as_percent_of_their_mean_size": 27.3}}}, {"quantity": "the binding energy of the lowest pair of the guest and a vacancy, positive where they attract, in eV", "methods_and_checks": ["Calculated in the DFT code at 0 K, at r²SCAN's structures, which began from a learned potential's search. The other methods are single points. In compounds, activation energies were on average 51% off the measured ones, and 9 of 10 were too high. That misses our mark for the values."], "members": [{"member": "Li", "note": "Its own record lists a doubt.", "r²SCAN": 0.13, "PBEsol": 0.1, "RPBE": 0.13, "optB86b-vdW": 0.11}, {"member": "Be", "note": "A host atom's hop limits the path, and atoms can take wrong sites well under its top. Cycles with two host atoms on wrong sites weren't tried, so the barrier is an upper bound. Its own record lists a doubt.", "r²SCAN": 0.27, "PBEsol": 0.23, "RPBE": 0.27, "optB86b-vdW": 0.29}, {"member": "Na", "note": "Its own record lists a doubt.", "r²SCAN": 0.21, "PBEsol": 0.19, "RPBE": 0.23, "optB86b-vdW": 0.2}, {"member": "Mg", "note": "Its own record lists a doubt.", "r²SCAN": 0.2, "PBEsol": 0.18, "RPBE": 0.2, "optB86b-vdW": 0.19}, {"member": "Al", "note": "Its own record lists a doubt.", "r²SCAN": 0.23, "PBEsol": 0.22, "RPBE": 0.23, "optB86b-vdW": 0.23}, {"member": "Si", "note": "Its own record lists a doubt.", "r²SCAN": 0.7, "PBEsol": 0.47, "RPBE": 0.53, "optB86b-vdW": 0.54}, {"member": "K", "note": "A host atom's hop limits the path, and atoms can take wrong sites well under its top. Cycles with two host atoms on wrong sites weren't tried, so the barrier is an upper bound. Its own record lists a doubt.", "r²SCAN": 0.42, "PBEsol": 0.39, "RPBE": 0.44, "optB86b-vdW": 0.39}, {"member": "Ca", "note": "Its own record lists a doubt.", "r²SCAN": 0.29, "PBEsol": 0.25, "RPBE": 0.29, "optB86b-vdW": 0.25}, {"member": "Sc", "note": "Its own record lists a doubt.", "r²SCAN": 0.11, "PBEsol": 0.07, "RPBE": 0.11, "optB86b-vdW": 0.08}, {"member": "Ti", "note": "Its own record lists a doubt.", "r²SCAN": 0.02, "PBEsol": 0.02, "RPBE": 0.01, "optB86b-vdW": 0.01}, {"member": "V", "r²SCAN": 0.0, "PBEsol": 0.0, "RPBE": 0.0, "optB86b-vdW": 0.0}, {"member": "Cr", "r²SCAN": 0.02, "PBEsol": 0.02, "RPBE": 0.02, "optB86b-vdW": 0.02}, {"member": "Mn", "r²SCAN": 0.08, "PBEsol": 0.01, "RPBE": 0.04, "optB86b-vdW": 0.02}, {"member": "Fe", "r²SCAN": 0.07, "PBEsol": 0.05, "RPBE": 0.06, "optB86b-vdW": 0.05}, {"member": "Co", "r²SCAN": 0.12, "PBEsol": 0.09, "RPBE": 0.11, "optB86b-vdW": 0.1}, {"member": "Ni", "r²SCAN": 0.13, "PBEsol": 0.1, "RPBE": 0.13, "optB86b-vdW": 0.11}, {"member": "Cu", "note": "Its own record lists a doubt.", "r²SCAN": 0.17, "PBEsol": 0.14, "RPBE": 0.17, "optB86b-vdW": 0.15}, {"member": "Zn", "note": "Its own record lists a doubt.", "r²SCAN": 0.25, "PBEsol": 0.22, "RPBE": 0.24, "optB86b-vdW": 0.23}, {"member": "Ga", "note": "Its own record lists a doubt.", "r²SCAN": 0.51, "PBEsol": 0.33, "RPBE": 0.43, "optB86b-vdW": 0.42}, {"member": "Ge", "note": "Its own record lists a doubt.", "r²SCAN": 0.37, "PBEsol": 0.29, "RPBE": 0.3, "optB86b-vdW": 0.29}, {"member": "Y", "note": "Its own record lists a doubt.", "r²SCAN": 0.26, "PBEsol": 0.21, "RPBE": 0.24, "optB86b-vdW": 0.21}, {"member": "Zr", "note": "Its own record lists a doubt.", "r²SCAN": 0.06, "PBEsol": 0.04, "RPBE": 0.04, "optB86b-vdW": 0.04}, {"member": "Nb", "note": "Its own record lists a doubt.", "r²SCAN": 0.01, "PBEsol": 0.01, "RPBE": 0.01, "optB86b-vdW": 0.01}, {"member": "Ru", "r²SCAN": 0.19, "PBEsol": 0.19, "RPBE": 0.18, "optB86b-vdW": 0.18}, {"member": "Rh", "r²SCAN": 0.26, "PBEsol": 0.24, "RPBE": 0.24, "optB86b-vdW": 0.23}, {"member": "Pd", "note": "A host atom's hop limits the path, and atoms can take wrong sites well under its top. Cycles with two host atoms on wrong sites weren't tried, so the barrier is an upper bound. Its own record lists a doubt.", "r²SCAN": 0.23, "PBEsol": 0.19, "RPBE": 0.21, "optB86b-vdW": 0.2}, {"member": "Ag", "note": "Its own record lists a doubt.", "r²SCAN": 0.27, "PBEsol": 0.24, "RPBE": 0.26, "optB86b-vdW": 0.24}, {"member": "Cd", "note": "Its own record lists a doubt.", "r²SCAN": 0.33, "PBEsol": 0.3, "RPBE": 0.32, "optB86b-vdW": 0.3}, {"member": "In", "note": "Its own record lists a doubt.", "r²SCAN": 0.39, "PBEsol": 0.37, "RPBE": 0.38, "optB86b-vdW": 0.37}, {"member": "Sn", "note": "A host atom's hop limits the path, and atoms can take wrong sites well under its top. Cycles with two host atoms on wrong sites weren't tried, so the barrier is an upper bound. Its own record lists a doubt.", "r²SCAN": 0.51, "PBEsol": 0.48, "RPBE": 0.5, "optB86b-vdW": 0.5}, {"member": "Sb", "note": "A host atom's hop limits the path, and atoms can take wrong sites well under its top. Cycles with two host atoms on wrong sites weren't tried, so the barrier is an upper bound. Its own record lists a doubt.", "r²SCAN": 0.48, "PBEsol": 0.43, "RPBE": 0.43, "optB86b-vdW": 0.43}, {"member": "La", "note": "A host atom's hop limits the path, and atoms can take wrong sites well under its top. Cycles with two host atoms on wrong sites weren't tried, so the barrier is an upper bound. Its own record lists a doubt.", "r²SCAN": 0.56, "PBEsol": 0.49, "RPBE": 0.52, "optB86b-vdW": 0.49}, {"member": "Hf", "note": "Its own record lists a doubt.", "r²SCAN": 0.05, "PBEsol": 0.03, "RPBE": 0.04, "optB86b-vdW": 0.03}, {"member": "Ta", "r²SCAN": 0.1, "PBEsol": 0.06, "RPBE": 0.08, "optB86b-vdW": 0.08}, {"member": "W", "note": "Its own record lists a doubt.", "r²SCAN": 0.13, "PBEsol": 0.11, "RPBE": 0.12, "optB86b-vdW": 0.12}, {"member": "Re", "r²SCAN": 0.12, "PBEsol": 0.11, "RPBE": 0.11, "optB86b-vdW": 0.11}, {"member": "Os", "r²SCAN": 0.23, "PBEsol": 0.22, "RPBE": 0.22, "optB86b-vdW": 0.22}, {"member": "Ir", "r²SCAN": 0.32, "PBEsol": 0.31, "RPBE": 0.3, "optB86b-vdW": 0.3}, {"member": "Pt", "note": "A host atom's hop limits the path, and atoms can take wrong sites well under its top. Cycles with two host atoms on wrong sites weren't tried, so the barrier is an upper bound. Its own record lists a doubt.", "r²SCAN": 0.29, "PBEsol": 0.24, "RPBE": 0.26, "optB86b-vdW": 0.24}, {"member": "Au", "note": "Its own record lists a doubt.", "r²SCAN": 0.39, "PBEsol": 0.3, "RPBE": 0.35, "optB86b-vdW": 0.31}, {"member": "Bi", "note": "A host atom's hop limits the path, and atoms can take wrong sites well under its top. Cycles with two host atoms on wrong sites weren't tried, so the barrier is an upper bound. Its own record lists a doubt.", "r²SCAN": 0.51, "PBEsol": 0.48, "RPBE": 0.48, "optB86b-vdW": 0.47}], "agreement": {"margin": 0.05, "PBEsol against r²SCAN": {"on_each_member's_sign": {"agree": 33, "disagree": 0, "too_close_to_tell": 8}, "on_each_pair's_order": {"agree": 626, "disagree": 1, "too_close_to_tell": 193}, "mean_difference": -0.0383, "mean_absolute_difference_as_percent_of_the_mean_size": 15.7, "mean_absolute_difference_in_changes_between_members_as_percent_of_their_mean_size": 19.9}, "RPBE against r²SCAN": {"on_each_member's_sign": {"agree": 34, "disagree": 0, "too_close_to_tell": 7}, "on_each_pair's_order": {"agree": 644, "disagree": 0, "too_close_to_tell": 176}, "mean_difference": -0.0185, "mean_absolute_difference_as_percent_of_the_mean_size": 8.4, "mean_absolute_difference_in_changes_between_members_as_percent_of_their_mean_size": 14.3}, "optB86b-vdW against r²SCAN": {"on_each_member's_sign": {"agree": 33, "disagree": 0, "too_close_to_tell": 8}, "on_each_pair's_order": {"agree": 639, "disagree": 0, "too_close_to_tell": 181}, "mean_difference": -0.03, "mean_absolute_difference_as_percent_of_the_mean_size": 12.7, "mean_absolute_difference_in_changes_between_members_as_percent_of_their_mean_size": 16.2}}}]}